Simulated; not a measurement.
{"formula": "Pd2CuAl", "space_group": "I4/mmm", "property": "Bader charges", "method": {"name": "r²SCAN, with Bader's analysis of the density", "program": "our DFT code", "known_error": "In our tests on over 100 crystals, our DFT code's and VASP's mean charges of an element differed by 0.01 e in the median, and by about 0.3 e at most, in perchlorates, where our DFT code's match a calculation with all the electrons."}, "notes": ["A Bader charge is not an oxidation state: in a salt it's usually smaller, and in an alloy it also counts how the atoms share the space.", "Our own script averages the atoms' charges, and gives any maximum of the density on a bond between two like atoms of a non-metal or metalloid to those atoms.", "Electrons between the atoms, as in an electride, count as an atom's unless the density has a maximum there."], "structure": {"cell": {"a": 4.025, "c": 6.701}, "sites": [["Pd", "4d", 0, 0.5, 0.25], ["Cu", "2a", 0, 0, 0], ["Al", "2b", 0, 0, 0.5]], "relaxed_in": "r²SCAN", "starting_structure": "a calculated one from the Open Quantum Materials Database"}, "values": {"mean_charges_e": {"Pd": -0.98, "Cu": 0.12, "Al": 1.85}, "mean_basin_volumes_Å3": {"Pd": 18.3, "Cu": 11.3, "Al": 6.5}}, "ground_state": {"method": "r²SCAN", "program": "our DFT code", "energy_above_hull_meV_per_atom": 0, "magnetic_order": "none"}, "run_times": {"this_property": ["Our DFT code, r²SCAN single point with Bader charges (4 atoms, 3,888 k-points): 18 s on 4 vCPUs (AMD EPYC)."]}}